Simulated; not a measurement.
{"formula": "ZnGaVO4", "space_group": "C2/m", "property": "lattice thermal conductivity", "of": {"temperature_K": 300}, "method": {"name": "the phonons' Boltzmann equation with three-phonon, four-phonon and isotope scattering but none by spins, and wave-like tunnelling between branches, on forces from r²SCAN+U", "program": "The DFT code, phono3py 4.13 and FourPhonon 1.3, with our own scripts for the force constants", "known_error": "Our test against measurement left out runs that failed such a check."}, "notes": ["The forces are those of the antiferromagnetic state that was calculated, at 0 K. Heat that the spins carry is left out, and so is their scattering of phonons. That scattering would lower the lattice's part, above all where the spins are disordered. In our test at 300 K, MnF₂, MnO and MnTe, and NiO and Fe₂O₃ with a U, came out at 0.7 to 1.4 times their measured conductivities, but Cr₂O₃ at 3.4 times.", "The crystal is taken as perfectly ordered, and any mixing of its elements on one kind of site, as in a solid solution, would usually lower the conductivity, and greatly if their masses differ widely.", "An element's sites are numbered in the order in which the structure lists them.", "Wavevectors q are in the reciprocal axes of the conventional cell.", "The remaining notes are on the crystal's structure and ground state.", "In our tests on oxides, the gap in r²SCAN with a U missed measured ones by 0.5 eV on average, and was about as often too wide as too narrow.", "r²SCAN+U can choose the wrong magnetic order, or give one to a crystal that really has none.", "With a U, an order of the d orbitals can distort a crystal far more than it really does."], "caution": "Some of these results are doubtful; see the notes after them.", "values": {"conductivity_W_per_m_K": null}, "structure": {"cell": {"a": 10.323, "b": 5.893, "c": 5.875, "beta": 124.44}, "sites": [["Zn", "4i", 0.3759, 0, 0.6259], ["Ga", "2a", 0, 0, 0], ["Ga", "2c", 0, 0, 0.5], ["V", "4e", 0.25, 0.25, 0], ["O", "4i", 0.2347, 0, 0.7538], ["O", "4i", 0.2376, 0, 0.2171], ["O", "8j", 0.0087, 0.2259, 0.7594]], "relaxed_in": "r²SCAN+U (U = 1 eV on V)", "starting_structure": "a calculated one from the Alexandria database"}, "ground_state": {"method": "r²SCAN+U", "program": "dft", "energy_above_hull_meV_per_atom": 16, "magnetic_order": "antiferromagnetic"}, "notes_on_the_results": {"notes": ["Those differ slightly, which adds to the error of any difference between the runs, and can by itself fail a check.", "The conductivity isn't settled, since the fitted force constants miss the harmonic forces by 5.1%, where the limit is 5%. That is a failure of the fit, which in a magnet or a metal can come of the electrons changing their state as the atoms move.", "The fitted force constants miss the cubic forces by 32.7%, where the limit is 25%. That is a failure of the fit, which in a magnet or a metal can come of the electrons changing their state as the atoms move. The solution itself came to 14.0 W/(m K), as a mean over directions. That and the figures below may be far off, and count as no values. The force constants were fitted to the forces in 50 randomly displaced supercells, with Born charges found by perturbation theory with PBEsol+U, on the crystal as relaxed in that, with a U of 2.4 eV on V.", "By direction, the solution came to 14.8 W/(m K) along a, 12.3 along b and 14.5 along c, and its principal values are 12.3, 14.4 and 15.3. The lowest lies along b.", "The heat capacity is 2.99 MJ/(m³ K). In displacements as large as classical thermal motion's, the cubic forces are 17% of the harmonic ones. The strongest bonds set that figure, which says little of a loosely held atom. Over all the modes, most of which carry little heat, the phonons' widths are on average 1.9% of their frequencies. Four-phonon collisions make 3% of the scattering of those that carry the heat.", "Half of the heat is carried by phonons below 67 cm⁻¹, and nine tenths below 177, in a spectrum that reaches 693. Half is carried by free paths of over 110 nm, in modes that hold 0.44% of the heat capacity. Half is carried by phonons that are faster than 3.8 km/s, and half by those that live longer than 23 ps. These medians follow whichever modes still carry the heat, so more scattering can raise them.", "By frequency, 26% of the heat is carried below 50 cm⁻¹, and from there, in steps of 25 cm⁻¹, the shares are 27, 21, 12, 3, 1, 2, 2 and 1%, with 5% above 250. By branch, counted from the lowest at each wavevector, the first 6 carry 25, 33, 29, 1, 1 and 0%, and the other 36 together 11%.", "These are the 8 modes with the largest shares of the heat on this mesh of 630 wavevectors, each with its number of equivalent wavevectors, its frequency, speed and lifetime, and their joint share: branch 3 at q = (0, 0, 1/9), ×2, 58 cm⁻¹, 7.5 km/s, 62 ps, 3.9%; branch 3 at q = (1/5, 0, −1/9), ×2, 56 cm⁻¹, 7.5 km/s, 61 ps, 3.8%; branch 1 at q = (1/5, 0, 0), ×2, 33 cm⁻¹, 4.1 km/s, 180 ps, 3.5%; branch 3 at q = (0, 1/7, 0), ×2, 60 cm⁻¹, 7.1 km/s, 45 ps, 3.2%; branch 2 at q = (1/5, 0, 0), ×2, 33 cm⁻¹, 4.1 km/s, 150 ps, 2.8%; branch 3 at q = (0, 1/7, 1/9), ×4, 78 cm⁻¹, 6.8 km/s, 26 ps, 2.5%; branch 3 at q = (1/5, 1/7, −1/9), ×4, 76 cm⁻¹, 6.7 km/s, 26 ps, 2.4%; branch 3 at q = (1/5, 1/7, 0), ×4, 82 cm⁻¹, 6.9 km/s, 22 ps, 2.2%. The modes nearest Γ also stand for the longer waves that the mesh misses, so their shares, and those of the lowest frequencies, depend on the mesh.", "It would be 3% higher without four-phonon scattering, 1% higher with one isotope of each element, and the same by relaxation times, which treat every collision as resisting the flow. Tunnelling between modes gives 3% of it, or 0.47 W/(m K), which is left out of the shares of the heat above. Our own correction for the longest sound waves, which phono3py's mesh samples poorly, gives 17% of the conductivity. In grains of 100 nm, whose walls scatter every phonon, it is 7.07 W/(m K), or 50% as much. That includes 0.47 W/(m K) of tunnelling, which was calculated again with the walls' scattering added to the modes' widths. Of the heat in those grains, tunnelling aside, half is carried below 95 cm⁻¹ and nine tenths below 247, and the lowest three branches carry 74%. With tunnelling, the conductivity within such a grain is 7.03 W/(m K) along a, 6.77 along b and 7.54 along c. Tunnelling isn't calculated again for the mean values without four-phonon scattering and with one isotope of each element, but is held at 0.47 W/(m K).", "By the fitted force constants, the lowest optical mode at Γ is 138 cm⁻¹, with 75% of its kinetic energy on Ga (41% on Ga1 and 34% on Ga2) and 17% on V; and the lowest mode of the waves that double the cell, at q = (1/2, 1/2, 0), is 87 cm⁻¹, with 49% of its kinetic energy on Ga (30% on Ga2 and 19% on Ga1), 21% on O (12% on O3), 19% on Zn and 11% on V. A mode can be low because its atoms are heavy, so these shares needn't show which atom is held most loosely.", "A separate calculation of its harmonic spectrum, by frozen waves, found no imaginary mode at its own wavevectors.", "The remaining notes are on the crystal's structure and ground state.", "The crystal's structure is within 0.1 Å of space group Imma.", "The crystal's relaxation began in space group Imma with 14 atoms in the primitive cell, and didn't keep that symmetry."]}, "run_times": {"this_property": ["Drawing of randomly displaced supercells: 3 s on 4 vCPUs (AMD EPYC).", "r²SCAN+U single point, 53 runs (spin-polarised): from 77 s (84 atoms, 2×2×2 k-mesh) to 17 min (140 atoms, 12 k-points) on 16 vCPUs (AMD EPYC), summing to 4.3 h.", "r²SCAN+U single point, with its SCF unconverged (140 atoms, 4 k-points, spin-polarised): 20 min on 16 vCPUs (AMD EPYC).", "r²SCAN+U single point (140 atoms, 4 k-points, spin-polarised): 48 min on 32 vCPUs (Intel Xeon).", "PBEsol+U single point, 2 runs (28 atoms, 36 k-points, spin-polarised): 16 to 21 s each on 4 vCPUs (AMD EPYC).", "PBEsol+U search for the lowest filling of the orbitals (28 atoms, 8 k-points, spin-polarised, light settings): 54 s on 4 vCPUs (AMD EPYC).", "PBEsol+U relaxation, 2 runs (28 atoms, spin-polarised): 23 s (36 k-points, 7 steps) and 26 s (150 k-points, 2 steps) on 16 vCPUs (AMD EPYC).", "PBEsol+U single point with band energies, 2 runs (28 atoms, 150 k-points, spin-polarised): 18 s (bands at 20 k-points) and 36 s (bands at 97 k-points) on 16 vCPUs (AMD EPYC).", "PBEsol+U DFPT permittivity and Born charges with their ground state (28 atoms, 72 k-points, further k-points of its own for the field's response, spin-polarised): 3.0 min on 16 vCPUs (AMD EPYC).", "phono3py and FourPhonon, phonon Boltzmann transport with three-phonon scattering and randomly sampled four-phonon processes, after a fit of force constants to given forces (14 atoms, 630 three-phonon q-points): 6.5 min on 16 vCPUs (Intel Xeon).", "Together these used 102 vCPU-hours."]}}